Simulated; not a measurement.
{"formula": "MgNi2O4", "space_group": "Cmcm", "property": "Bader charges", "method": {"name": "r²SCAN+U (U = 2.4 eV on Ni), with Bader's analysis of the density", "program": "our DFT code", "known_error": "In our tests on over 100 crystals, our DFT code's and VASP's mean charges of an element differed by 0.01 e in the median, and by about 0.3 e at most, in perchlorates, where our DFT code's match a calculation with all the electrons."}, "notes": ["Sites are numbered by element in the order of the structure's list, and are given only where an element's atoms differ by 0.05 e or more.", "A Bader charge is not an oxidation state: in a salt it's usually smaller, and in an alloy it also counts how the atoms share the space.", "Our own script averages the atoms' charges, and gives any maximum of the density on a bond between two like atoms of a non-metal or metalloid to those atoms.", "Electrons between the atoms, as in an electride, count as an atom's unless the density has a maximum there.", "The remaining notes are on the crystal's structure and ground state.", "r²SCAN+U can choose the wrong magnetic order, or give one to a crystal that really has none."], "caution": "The crystal's structure or ground state is in some doubt; see the notes after the results.", "structure": {"cell": {"a": 2.868, "b": 9.389, "c": 9.281}, "sites": [["Mg", "4c", 0, 0.1077, 0.25], ["Ni", "8f", 0, 0.3651, 0.07], ["O", "4a", 0, 0, 0], ["O", "4c", 0, 0.4563, 0.25], ["O", "8f", 0, 0.2756, 0.6131]], "relaxed_in": "r²SCAN+U (U = 2.4 eV on Ni)", "starting_structure": "a calculated one from the Materials Project"}, "values": {"mean_charges_e": {"Mg": 1.77, "Ni": 1.44, "O": -1.16}, "charges_of_unlike_sites_e": {"O1": -1.13, "O2": -1.22, "O3": -1.15}, "mean_basin_volumes_Å3": {"Mg": 4.7, "Ni": 7.4, "O": 10.8}}, "ground_state": {"method": "r²SCAN+U", "program": "our DFT code", "energy_above_hull_meV_per_atom": 83, "magnetic_order": "ferromagnetic"}, "notes_on_the_results": {"notes": ["The remaining notes are on the crystal's structure and ground state.", "Another structure of this formula, one from our own calculations in space group Imma, lies 80 meV per atom below the crystal.", "The crystal comes out as a metal with its U, which suits insulators: a U favours moments, and an order of charges or orbitals that would open a gap can be missed."]}, "run_times": {"this_property": ["Our DFT code, r²SCAN+U single point with Bader charges (14 atoms, 768 k-points, spin-polarised): 49 s on 16 vCPUs (AMD EPYC)."]}}